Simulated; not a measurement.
{"formula": "Na3Sc3PuS8", "space_group": "R-3m", "property": "effective masses", "method": {"name": "r²SCAN without spin–orbit coupling or phonons, as the bare bands' conductivity masses, averaged over each edge's carriers at 300 K", "program": "The DFT code and BoltzTraP2 26.3.1", "known_error": "We have no test on magnets or on bands as narrow as its electrons', whose masses depend strongly on the functional, and whose real carriers often hop as small polarons."}, "notes": ["A carrier's mass is the harmonic mean over directions.", "The distance to the next band is the least at one k-point, among the states within 0.1 eV of the edge.", "The masses are averaged over magnetic domains.", "A density-of-states mass is that of one band with both spins which would hold as many carriers.", "The moments are held in their order, which a real crystal may have lost at 300 K. Another order, even of nearly the same energy, can halve or double a heavy mass.", "Values are capped at 50 mₑ. A heavier mass is only rough, and the interpolation's noise can make it far too light.", "In reality an actinide's 5f bands are much changed by spin–orbit coupling and by correlation, which are left out, so the figures for any edge that is made of them are only a rough guide.", "Coordinates of k are in the reciprocal axes of the conventional cell.", "The remaining notes are on the crystal's structure and ground state.", "A partly filled 5f shell has several states in r²SCAN, and a calculation can end in one that is up to 0.1 eV per atom above the lowest, with another gap and another ranking of the magnetic orders.", "r²SCAN puts the filled 5f levels of plutonium too high and the empty ones too low, so the real gap may be much wider than r²SCAN's.", "With spin–orbit coupling a gap in r²SCAN is usually too narrow, so it needn't be nearer the real one than the gap without.", "r²SCAN can choose the wrong magnetic order, or give one to a crystal that really has none."], "caution": "Some of these results are doubtful; see the notes after them.", "structure": {"cell": {"a": 7.6, "c": 19.816}, "sites": [["Na", "9d", 0.5, 0, 0.5], ["Sc", "9e", 0.5, 0, 0], ["Pu", "3a", 0, 0, 0], ["S", "6c", 0, 0, 0.2611], ["S", "18h", 0.1619, 0.8381, 0.5942]], "relaxed_in": "r²SCAN", "starting_structure": "a calculated one from the Alexandria database"}, "values": {"electron_mass_mₑ": 7.5, "electron_masses_by_direction_mₑ": {"in the ab plane": 5.0, "along c": "over 50"}, "electron_density_of_states_mass_mₑ": 8.6, "effective_density_of_conduction_states_at_300_K_per_cm3": 6.3e+20, "conduction_bottom_at": "zone-boundary point k = (0, 0.5, 1)", "distance_to_the_next_conduction_band_of_its_spin_eV": 0.07, "distance_to_the_conduction_bottom_of_the_other_spin_eV": 1.06, "hole_mass_mₑ": 1.8, "hole_masses_by_direction_mₑ": {"in the ab plane": 1.3, "along c": 6.6}, "hole_density_of_states_mass_mₑ": 1.4, "effective_density_of_valence_states_at_300_K_per_cm3": 4.3e+19, "valence_top_at": "Γ", "distance_to_the_next_valence_band_of_its_spin_eV": 0.0, "distance_to_the_valence_top_of_the_other_spin_eV": 0.55}, "ground_state": {"method": "r²SCAN", "program": "dft", "energy_above_hull_meV_per_atom": 30, "magnetic_order": "ferromagnetic", "kind_of_order_is_decided_in_this_method": false}, "notes_on_the_results": {"notes": ["Electrons, whose edge lies at the zone-boundary point k = (0, 0.5, 1): 5.03 mₑ in the ab plane and 210 along c, with a harmonic mean of 7.45. Their density-of-states mass, that of one band with both spins which would hold as many carriers as all their valleys do, is 8.60 mₑ. At the edge's own wavevector, the next band of its spin lies 0.14 eV higher. Among the states within 0.1 eV of the edge, that vertical distance falls to about 0.07 eV. The other spin's edge lies about 1.06 eV higher.", "The gap of these bands, 0.75 eV, is well under HSE06's, 1.97, so their edges may be other states than the real ones, or have other shapes.", "The remaining notes are on the crystal's structure and ground state.", "The ground state's moments on plutonium are the spins alone, without the orbital moments that spin–orbit coupling brings. The real moments on plutonium, and their order, may be quite different, or they may vanish.", "The magnetic order is undecided, since the lowest states are too close to rank with confidence.", "The gap depends on the order: in r²SCAN and on the same k-points, another state, with opposed spins and no net moment, has a gap that is 0.19 eV wider."]}, "run_times": {"this_property": ["r²SCAN single point with band energies, 5 runs (15 atoms, 5×5×5 k-mesh, spin-polarised): from 66 s (bands at 55 k-points) to 2.5 min (bands at 298 k-points) on 16 vCPUs (Intel Xeon), summing to 9.2 min.", "BoltzTraP2, band interpolation and Boltzmann transport (15 atoms, 5 bands, 569 irreducible k-points): 7 s on 4 vCPUs (AMD EPYC).", "Together these used 2.5 vCPU-hours."]}}